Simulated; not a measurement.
{"formula": "Sc3FeCo2", "space_group": "P4/mmm", "property": "magnetocrystalline anisotropy and orbital moments", "method": {"name": "r²SCAN with spin–orbit coupling, in the projected form, by second variation, summed by tetrahedra", "program": "dft", "known_error": "On 20 ferromagnetic metals in our tests, given their measured structures and orders, it had the measured easy direction for 16 and the anisotropy constant within a factor of two for 10, but another order can reverse its sign. r²SCAN has no unique form for spins that can tilt. On 60 random magnets with small cells, in the DFT code but with smearing, older PAW data and coarser k-meshes, the spin–orbit part in its multicollinear form, which we trust less, differed from the projected form's by a median of 21%, and had the other sign for 6. In the projected form, second variation came within 10% of self-consistent runs for 56 of the 58 of those that had both."}, "notes": ["The anisotropy is for 0 K, and includes the dipolar energy. We haven't tested the orbital moments against measurements.", "An element's sites are numbered as they come in the structure.", "The remaining notes are on the crystal's structure and ground state.", "r²SCAN puts the magnetic metals Cr, Fe and Co too low in energy beside many of their compounds, so one that has been made can seem unstable, most of all where that element is among its competing phases.", "r²SCAN can give a metal moments that are too large, or that the real one lacks, and can choose the wrong order."], "caution": "Some of these results are doubtful; see the notes after them.", "values": {"anisotropy_constant_MJ_per_m3": -0.037, "anisotropy_energy_meV_per_magnetic_atom": -0.0074, "easy_plane_at_right_angles_to": "c", "direction_is_clear_of_the_k_point_error": true, "field_that_turns_it_out_of_the_plane_T": 0.31, "spin_magnetisation_T": 0.3, "orbital_moments_μB": {"spins along c": {"Sc1": -0.008, "Sc2": -0.003, "Fe": 0.078, "Co": 0.043}, "spins along a": {"Sc1": -0.008, "Sc2": -0.007, "Fe": 0.067, "Co": 0.045}}}, "structure": {"cell": {"a": 3.134, "c": 9.849}, "sites": [["Sc", "1a", 0, 0, 0], ["Sc", "2g", 0, 0, 0.3175], ["Fe", "1d", 0.5, 0.5, 0.5], ["Co", "2h", 0.5, 0.5, 0.1615]], "relaxed_in": "r²SCAN", "starting_structure": "a calculated one from the Alexandria database"}, "ground_state": {"method": "r²SCAN", "program": "dft", "energy_above_hull_meV_per_atom": 82, "magnetic_order": "ferromagnetic"}, "notes_on_the_results": {"notes": ["Spin–orbit coupling is added to the collinear state by second variation. In r²SCAN the spin moments within atomic spheres are Sc1 −0.37, Sc2 −0.40, Fe 2.78, Co 1.21 μB. The magnetic atoms are taken to be those of Fe and Co.", "The spins lie in the plane at right angles to c. Along c they cost 0.0074 meV per magnetic atom more, so K = −0.0369 MJ/m³, to within about 0.0130 from the k-points and how they are summed.", "In meV per magnetic atom, the energy along a less that along c is made of +0.0044 from spin–orbit coupling in second variation with smearing, +0.0004 from removing the smearing and −0.0123 from the dipolar fields between the atoms (without a sample's shape). Half the change in each element's spin–orbit energy is Sc −0.0067, Fe +0.0204, Co −0.0075. That splits what two elements cause together equally between them, and would add up to the first part if second order were exact.", "Orbital moments are means over a site's atoms, projected on orthogonalised (Löwdin) atomic orbitals, in second variation, and positive where parallel to the atom's spin.", "As a magnet it has no easy axis, and so no magnetic hardness.", "The elements' parts nearly cancel, so second variation may be far off a self-consistent result.", "The dipolar part is summed over the spin density of the run without spin–orbit coupling. It leaves out each atom's field on itself, taking an atom to be all the points that lie nearest to it. With touching spheres as the atoms, it would be −0.0127 meV per magnetic atom, in place of −0.0123.", "In its projected form, r²SCAN sees the spin density only along the direction that is being tested, so a tilt of the spins away from that direction has no exchange field.", "The finest k-mesh has 3,456 points. The directions' energies are summed on it by tetrahedra, which have no smearing but converge more slowly with the k-mesh. The density, the spin and orbital moments and the elements' shares have a Gaussian smearing of 0.1 eV. The PAW data and the cutoff, of 561 eV, are the defaults of the DFT code."]}, "run_times": {"this_property": ["r²SCAN single point (6 atoms, 432 k-points, spin-polarised): 15 s on 4 vCPUs (Intel Xeon).", "NumPy and SciPy, dipolar sum over the spin density: 3 s on 4 vCPUs (Intel Xeon).", "r²SCAN single point with force-theorem magnetic anisotropy, continued from the converged state (6 atoms, 432 k-points, 3,456-point k-mesh for the non-self-consistent bands, spin-polarised): 1.9 min on 4 vCPUs (Intel Xeon).", "Together these used 8.7 vCPU-minutes."]}}